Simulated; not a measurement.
{"material": "amorphous Si₅₉Al₄₁ oxynitride with 22% N", "family": "silicate glasses and oxynitrides", "design": {"base": "Si", "second": "Al", "second_percent": 41, "third": null, "third_percent": 0, "fourth": null, "fourth_percent": 0, "nitrogen": 22}, "nominal_atomic_percent": {"Al": 15.67, "N": 13.59, "O": 48.2, "Si": 22.54}, "method": "One cell of this glass, which learned potentials quenched from the melt and DFT then relaxed. One cell's values scatter about the glass's. Springs kept the hot anions from pairing. So fast a quench leaves more disorder than a real glass has, and the composition may really crystallise or unmix. VASP then calculated the cells in r²SCAN+rVV10 at one k-point, without spin. A cell counts as relaxed if no force is over 0.15 eV/Å. A learned potential proposes how the ions follow a strain or a field, and directions in which it slides are pinned. That can leave one cell's modulus a fifth too high. The moduli are Voigt's averages, an upper bound. Neighbours are counted within 1.32 times the cation's usual distance to its three nearest anions, and their means are over the cations. The mean bond length averages each kind of bond's median. The formation energy is from the elements' crystals and molecules, whose runs had their own cutoff and k-meshes, with no correction. The electrons' responses are plain r²SCAN's. The spectrum is of independent electrons on a finer mesh, with the empty bands raised by HSE06's shift. Tauc's line is fitted where α is 30,000 to 200,000 per cm, and no gap is given where it ends well below the cells' lowest transitions. The index is at 633 nm, from ε∞ in a finite field, with that spectrum's dispersion.", "check_against_measurements": {"summary": "Against measurements on dense films and bulk glasses of oxides and oxynitrides, this method's mean error, and its root-mean-square error in a change, were: density 1% low and 5% (45 cases); Young's modulus 18% low and 21% (29 cases); index 1% high and 3% (34 cases); dielectric constant κ 3% low and 37% (76 cases); Tauc gap 13% low and 23% (31 cases, and 1 with no value). Over amorphous materials of all sorts, they were 1% high and 2% for 50 bond lengths, and 1% high and 13% for 53 coordination numbers. No formation energy or thermal conductivity was compared.", "properties": {"density": {"bar": "met", "least_change_taken_as_resolved": "12%"}, "Young's modulus": {"bar": "missed, with an error in a change of 21% (23% among films), against a bar of 11% and 64% for predicting no change", "least_change_taken_as_resolved": "26%"}, "refractive index": {"bar": "missed, with an error in a change of 4.1% among films, against a bar of 3.5% and 19% for predicting no change", "least_change_taken_as_resolved": "7%"}, "dielectric constant κ": {"bar": "missed, with an error in a change of 37% (45% among films), against a bar of 15% and 90% for predicting no change", "least_change_taken_as_resolved": "57%"}, "Tauc gap": {"bar": "missed, with an error in a change of 23%, against a bar of 9% and 39% for predicting no change", "least_change_taken_as_resolved": "26%"}, "mean bond length": {"bar": "missed, with an error in a change of 2.7% among films, against a bar of 2% and 22% for predicting no change", "least_change_taken_as_resolved": "4%"}, "mean coordination number": {"bar": "missed, with an error in a change of 13% (15% among films), against a bar of 10% and 69% for predicting no change", "least_change_taken_as_resolved": "17%"}}}, "atoms_in_the_cell": {"Al": 16, "N": 14, "O": 49, "Si": 23}, "density_g_per_cm3": 2.559, "youngs_modulus_gpa": 106.426, "mean_coordination": 4.103, "mean_bond_length_angstrom": 1.726, "formation_energy_ev_per_atom": -2.565, "static_dielectric_constant": 5.91, "refractive_index": 1.627, "tauc_gap_ev": 5.873, "bulk_modulus_gpa": 68.338, "shear_modulus_gpa": 42.898, "electronic_dielectric_constant": 2.602, "hse06_gap_between_levels_at_gamma_ev": 4.572, "failures": [], "structure_from_the_learned_potential": {"cubic_cell_side_angstrom": 11.028, "positions_angstrom": {"Al": [[8.834, 3.704, 7.632], [0.392, 10.237, 9.225], [10.257, 0.963, 3.722], [0.817, 4.255, 6.159], [9.954, 6.322, 0.532], [9.432, 3.117, 10.606], [0.382, 4.453, 2.813], [7.747, 5.495, 10.156], [3.599, 5.471, 2.898], [8.935, 1.871, 5.875], [3.283, 3.244, 1.317], [0.25, 7.62, 2.625], [7.464, 8.725, 10.809], [7.612, 9.676, 2.302], [4.102, 8.217, 4.884], [2.011, 1.288, 2.772]], "N": [[2.255, 0.312, 6.728], [0.268, 10.868, 11.015], [4.724, 6.623, 1.929], [6.797, 7.252, 7.203], [8.514, 7.199, 10.441], [8.006, 2.105, 7.413], [7.719, 5.169, 8.064], [8.925, 4.695, 0.429], [9.524, 4.295, 3.151], [8.595, 1.497, 4.168], [6.148, 5.112, 10.885], [9.771, 3.648, 6.042], [3.78, 3.478, 10.559], [8.772, 6.188, 5.303]], "O": [[6.218, 0.623, 9.064], [10.594, 8.386, 1.175], [8.358, 8.741, 5.694], [0.596, 2.062, 3.38], [10.156, 10.703, 2.5], [1.731, 9.412, 8.47], [2.112, 10.616, 2.819], [6.037, 3.15, 9.012], [4.678, 4.185, 1.918], [3.153, 8.831, 6.175], [3.952, 2.063, 5.553], [1.647, 1.763, 9.697], [5.29, 5.251, 6.259], [4.18, 4.234, 4.247], [0.053, 6.016, 1.861], [8.169, 2.117, 10.078], [6.035, 2.29, 3.942], [1.254, 2.469, 6.529], [1.597, 4.339, 9.459], [5.781, 8.442, 5.067], [6.345, 8.752, 1.274], [3.369, 2.658, 8.043], [8.554, 9.833, 0.712], [2.574, 4.64, 6.255], [3.574, 2.097, 2.939], [10.032, 3.91, 9.045], [6.377, 9.115, 9.57], [10.497, 7.883, 4.124], [7.085, 5.256, 2.376], [6.574, 10.01, 7.088], [0.36, 5.399, 7.404], [3.629, 9.062, 0.962], [4.238, 10.118, 8.237], [0.379, 4.98, 4.567], [4.909, 5.431, 8.711], [6.876, 0.162, 2.596], [4.197, 8.948, 3.217], [10.781, 2.53, 0.447], [10.541, 0.738, 5.569], [10.156, 9.07, 9.456], [3.585, 6.496, 4.559], [10.838, 6.341, 9.862], [7.657, 2.694, 1.912], [9.533, 7.234, 7.739], [1.918, 7.97, 2.714], [2.097, 1.813, 1.091], [8.131, 8.276, 3.18], [10.898, 0.465, 8.101], [2.178, 4.452, 2.305]], "Si": [[0.855, 1.427, 0.058], [2.61, 3.049, 9.429], [10.224, 10.006, 1.027], [2.866, 1.9, 6.719], [4.515, 2.62, 4.15], [8.295, 4.202, 2.017], [6.812, 8.67, 6.242], [6.044, 5.763, 7.607], [5.745, 5.34, 1.455], [5.154, 4.215, 9.842], [8.944, 7.784, 4.492], [8.326, 6.493, 6.971], [2.858, 9.842, 7.41], [9.666, 4.783, 4.767], [7.131, 1.932, 8.843], [9.748, 7.578, 9.276], [4.857, 8.266, 1.743], [0.26, 5.004, 8.911], [3.855, 5.19, 5.557], [0.612, 0.848, 6.758], [2.765, 9.264, 2.354], [7.312, 1.62, 3.138], [5.827, 10.201, 8.521]]}}, "structure_relaxed_by_dft": {"cubic_cell_side_angstrom": 11.012, "positions_angstrom": {"Al": [[8.824, 3.688, 7.629], [0.379, 10.222, 9.204], [10.243, 0.951, 3.707], [0.815, 4.252, 6.157], [9.955, 6.367, 0.554], [9.427, 3.135, 10.599], [0.393, 4.437, 2.816], [7.75, 5.481, 10.141], [3.599, 5.451, 2.887], [8.93, 1.867, 5.857], [3.29, 3.226, 1.32], [0.255, 7.596, 2.638], [7.443, 8.709, 10.783], [7.591, 9.666, 2.292], [4.095, 8.198, 4.871], [2.01, 1.296, 2.777]], "N": [[2.245, 0.309, 6.712], [0.282, 10.823, 11.003], [4.711, 6.608, 1.915], [6.787, 7.249, 7.207], [8.498, 7.192, 10.418], [7.991, 2.092, 7.391], [7.708, 5.158, 8.052], [8.94, 4.716, 0.438], [9.519, 4.29, 3.148], [8.587, 1.488, 4.152], [6.154, 5.083, 10.867], [9.763, 3.64, 6.041], [3.78, 3.46, 10.546], [8.76, 6.181, 5.296]], "O": [[6.222, 0.617, 9.077], [10.552, 8.332, 1.172], [8.342, 8.733, 5.697], [0.587, 2.07, 3.372], [10.151, 10.666, 2.495], [1.702, 9.383, 8.445], [2.113, 10.61, 2.827], [6.01, 3.151, 8.957], [4.681, 4.172, 1.919], [3.169, 8.814, 6.176], [3.954, 2.052, 5.547], [1.644, 1.742, 9.682], [5.284, 5.255, 6.249], [4.176, 4.223, 4.245], [0.066, 5.999, 1.871], [8.146, 2.172, 10.05], [6.041, 2.296, 3.939], [1.248, 2.47, 6.525], [1.59, 4.321, 9.458], [5.777, 8.412, 5.044], [6.336, 8.733, 1.269], [3.365, 2.647, 8.033], [8.539, 9.813, 0.703], [2.575, 4.613, 6.254], [3.577, 2.089, 2.934], [10.02, 3.922, 9.036], [6.343, 9.09, 9.554], [10.488, 7.882, 4.132], [7.085, 5.27, 2.373], [6.523, 9.999, 7.073], [0.375, 5.407, 7.396], [3.622, 9.06, 0.949], [4.205, 10.134, 8.251], [0.386, 4.971, 4.566], [4.893, 5.44, 8.706], [6.859, 0.174, 2.562], [4.197, 8.935, 3.206], [10.756, 2.497, 0.446], [10.526, 0.734, 5.551], [10.12, 9.07, 9.443], [3.572, 6.485, 4.545], [10.832, 6.353, 9.852], [7.647, 2.705, 1.9], [9.519, 7.219, 7.728], [1.915, 7.969, 2.703], [2.097, 1.803, 1.091], [8.126, 8.276, 3.175], [10.868, 0.477, 8.096], [2.179, 4.429, 2.307]], "Si": [[0.857, 1.403, 0.063], [2.608, 3.03, 9.423], [10.206, 9.971, 1.019], [2.861, 1.896, 6.708], [4.519, 2.613, 4.145], [8.296, 4.213, 2.013], [6.791, 8.66, 6.235], [6.034, 5.76, 7.603], [5.745, 5.329, 1.45], [5.143, 4.207, 9.823], [8.93, 7.778, 4.494], [8.311, 6.482, 6.959], [2.844, 9.825, 7.403], [9.654, 4.771, 4.762], [7.111, 1.935, 8.819], [9.724, 7.575, 9.262], [4.845, 8.248, 1.727], [0.269, 5.013, 8.903], [3.847, 5.183, 5.55], [0.605, 0.847, 6.748], [2.764, 9.263, 2.347], [7.31, 1.625, 3.121], [5.797, 10.192, 8.518]]}}, "run_times": ["melt and quench on the learned potential PET-MAD-S 1.6 (with VASP's single points, to correct its pressure), 6 runs (97 to 102 atoms): 5,448 to 7,006 s each on 4 vCPUs (AMD EPYC).", "r²SCAN+rVV10 relaxation in VASP, 6 runs (97 to 102 atoms): 291 to 420 s each on 16 vCPUs (AMD EPYC).", "r²SCAN response to a field in VASP, 4 runs (97 to 102 atoms): 725 to 1,833 s each on 16 vCPUs (AMD EPYC, Intel Xeon).", "r²SCAN+rVV10 force constants in VASP, 4 runs (97 to 102 atoms): 434 to 690 s each on 16 vCPUs (AMD EPYC).", "r²SCAN+rVV10 elastic constants in VASP, 6 runs (97 to 102 atoms): 535 to 1,086 s each on 16 vCPUs (AMD EPYC, Intel Xeon).", "HSE06 levels in VASP, 4 runs (97 to 102 atoms): 90 to 132 s each on 16 vCPUs (AMD EPYC).", "r²SCAN optical spectrum in VASP, 4 runs (97 to 102 atoms): 404 to 678 s each on 16 vCPUs (AMD EPYC)."]}